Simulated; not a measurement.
{"formula": "Cr5S6", "space_group": "P-31c", "property": "relaxed structure and formation energy", "method": {"name": "r²SCAN", "program": "dft", "known_error": "On magnetic metals in our tests, it missed measured formation enthalpies by 0.08 eV per atom and volumes by 2% on average. Its competing phases and elements may have used any of our builds. Put on one zero, their energies agreed within 0.13 meV per atom in nine of ten, but about one magnetic run in fifty ended in another state."}, "notes": ["A learned potential took the relaxation's first steps, and DFT finished it. No distortion of lower symmetry was looked for, except any that an order of spins or orbitals brings, so the crystal may be unstable against one.", "The hull is built from a list of measured and predicted phases of these elements, in the same method. Most of those were relaxed by a learned potential and then loosely by DFT, which in a few left the potential's cell as it was.", "In our tests the cohesive energies of 22 transition metals missed by 0.4 eV per atom on average, and a compound carries its elements' errors in proportion.", "The states at the Fermi level are averaged over about 0.1 eV.", "A label such as Cr1 counts that element's sites, in the structure's order.", "The formation energy is relative to antiferromagnetic bcc Cr and orthorhombic S₈.", "Our list of phases has no other structure of this formula, so none was compared.", "Without a U, r²SCAN can turn an insulating sulfide or selenide with moments into a metal, as r²SCAN did GaV₄S₈ in our tests, though most such metals had no gap in HSE06 either.", "r²SCAN can give a metal moments that are too large, or that the real one lacks, and can choose the wrong order.", "r²SCAN's large moments on Cr made several metals' volumes over 5% too large in our tests."], "caution": "Some of these results are doubtful; see the notes after them.", "structure": {"cell": {"a": 6.026, "c": 11.624}, "sites": [["Cr", "2a", 0, 0, 0.25], ["Cr", "2b", 0, 0, 0], ["Cr", "2c", "1/3", "2/3", 0.25], ["Cr", "4f", "1/3", "2/3", -0.0075], ["S", "12i", 0.0093, 0.3382, 0.1195]], "relaxed_in": "r²SCAN", "before_relaxation": {"source": "a measured one from the Crystallography Open Database", "space_group": "P-31c", "cell": {"a": 5.982, "c": 11.509}, "sites": [["Cr", "2a", 0, 0, 0.25], ["Cr", "2b", 0, 0, 0], ["Cr", "2c", "1/3", "2/3", 0.25], ["Cr", "4f", "1/3", "2/3", 0], ["S", "12i", 0, 0.3333, 0.125]]}}, "values": {"formation_energy_eV_per_atom": -0.976, "energy_above_hull_meV_per_atom": 0, "cohesive_energy_eV_per_atom": 4.17, "band_gap_eV": 0.0, "states_at_fermi_level_per_eV_per_atom": 0.49, "unenhanced_sommerfeld_coefficient_mJ_per_K2_per_mol_of_atoms": 1.15, "density_g_per_cm3": 4.11, "volume_Å3_per_atom": 16.62, "magnetic_order": "ferrimagnetic", "kind_of_order_is_decided_in_this_method": true, "net_moment_μB_per_formula_unit": 3.4, "dimensions_of_bonding": 3, "is_polar": false, "nearest_neighbours_Å": {"Cr–S": 2.43}, "neighbours": {"Cr1": "6 S at 2.52 Å and 2 Cr at 2.91 Å [CrS₆ octahedron, angles 87 to 94°]", "Cr2": "6 S at 2.44 Å and 2 Cr at 2.91 Å [CrS₆ octahedron]", "Cr3": "6 S at 2.48 Å and 2 Cr at 2.99 Å [CrS₆ octahedron, angles 87 to 94°]", "Cr4": "6 S (3 at 2.43 and 3 at 2.46 Å) and 1 Cr at 2.99 Å [CrS₆ octahedron, angles 88 to 94°]", "S": "5 Cr at 2.43 to 2.52 Å"}, "lowest_mixture_of_other_formulas": [{"formula": "Cr3S4", "space_group": "C2/m", "share_of_atoms": 0.636, "formation_energy_eV_per_atom": -1.019, "structure_is_from": "the Materials Project"}, {"formula": "CrS", "space_group": "Fm-3m", "share_of_atoms": 0.364, "formation_energy_eV_per_atom": -0.892, "structure_is_by_analogy": true}], "energy_above_that_mixture_meV_per_atom": -2}, "measured": ["Measured at an unlisted temperature: a = 5.982 Å and c = 11.509 Å (Jellinek, Acta Crystallographica, 1957; COD 9007439). The relaxed volume is 2.5% larger. In the measured cell, the relaxed fractional coordinates put every atom within 0.09 Å of its measured place. One Cr atom's 2 nearest Cr in the measured crystal lie at a mean of 2.88 Å, and in the relaxed one the same atoms lie at a mean of 2.99 Å. Either the calculation or the measurement may be at fault, since published coordinates are often much less sure than the cell.", "The measured magnetic order is antiferromagnetic, with a ferrimagnetic phase at higher temperatures, from magnetisation curves (Dwight et al., Journal of Applied Physics, 1962).", "The measured Curie temperature is 305 K, where ferrimagnetic order sets in, from magnetisation curves (Dwight et al., Journal of Applied Physics, 1962).", "A real order can be non-collinear, or repeat over a longer distance than any of the few arrangements that are calculated.", "Measured: density 4.26 g/cm³ (trigonal).", "Measured: saturation moment per atom 0.05 μB (ordered NiAs type, maximum value, in ferrimagnetic state above 158 K).", "Measured: volume 16.21 Å³/atom (diffraction)."], "notes_on_the_results": {"notes": ["Through their 6 S, Cr1 and Cr3 each share faces with 2 Cr, edges with 3 Cr, and corners with 12 Cr (Cr–S–Cr 130 to 134°). Through its 6 S, Cr2 shares faces with 2 Cr, edges with 6 Cr, and corners with 6 Cr (Cr–S–Cr 134°). Through its 6 S, Cr4 shares a face with 1 Cr, edges with 6 Cr, and corners with 9 Cr (Cr–S–Cr 130 to 134°).", "The relaxed crystal is itself among the listed phases, one from the Materials Project, and the Materials Project or the COD lists a sample in its space group.", "The Cr ions lie on a symmetry axis and, by a rough count from the net moment, may have their d level partly filled, and no run started from a Jahn–Teller distortion that alternates from ion to ion. So r²SCAN could have missed a gap that needs such a distortion, or an order of the orbitals or charges."]}, "run_times": {"relaxation_and_ground_state": ["r²SCAN single point (22 atoms, 32 k-points, spin-polarised): 19 s on 4 vCPUs (AMD EPYC).", "r²SCAN single point, 80 runs (spin-polarised): from 10 s (22 atoms, 150 k-points, light settings) to 47 s (22 atoms, 320 k-points) on 16 vCPUs, summing to 26 min.", "r²SCAN relaxation, 4 runs (22 atoms, spin-polarised): from 24 s (150 k-points, 7 steps) to 50 s (144 k-points, 6 steps) on 16 vCPUs (AMD EPYC), summing to 2.1 min.", "r²SCAN single point with band energies (22 atoms, 320 k-points, bands at 72 k-points, spin-polarised): 33 s on 16 vCPUs (AMD EPYC).", "Together these used 7.7 vCPU-hours."]}}